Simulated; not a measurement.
{"formula": "Ba5(BO3)3F", "space_group": "Pnma", "property": "effective masses", "method": {"name": "r²SCAN without spin–orbit coupling or phonons, as the bare bands' conductivity masses, averaged over each edge's carriers at 300 K", "program": "The DFT code and BoltzTraP2 26.3.1", "known_error": "We have no test on bands as narrow as its holes', whose masses depend strongly on the functional, and whose real carriers often hop as small polarons, while in our tests the electrons' masses of 12 semiconductors were 8% off HSE06's."}, "notes": ["A carrier's mass is the harmonic mean over directions.", "The distance to the next band is the least at one k-point, among the states within 0.1 eV of the edge.", "The remaining notes are on the crystal's structure and ground state.", "The gap in r²SCAN is typically 20 to 30% too narrow, by our tests."], "caution": "Some of these results are doubtful; see the notes after them.", "structure": {"cell": {"a": 7.634, "b": 14.835, "c": 10.304}, "sites": [["Ba", "4c", 0.2125, 0.25, 0.021], ["Ba", "8d", 0.0258, 0.6103, 0.2525], ["Ba", "8d", 0.2463, 0.1194, 0.3739], ["B", "4c", 0.2212, 0.25, 0.6145], ["B", "8d", 0.1986, 0.0403, 0.0602], ["O", "4c", 0.067, 0.25, 0.5452], ["O", "4c", 0.2194, 0.25, 0.7493], ["O", "4c", 0.3801, 0.25, 0.5507], ["O", "8d", 0.0919, 0.0892, 0.1429], ["O", "8d", 0.2211, 0.0374, 0.6048], ["O", "8d", 0.2252, 0.0681, 0.9332], ["F", "4c", 0.3958, 0.25, 0.2356]], "relaxed_in": "r²SCAN", "starting_structure": "a measured one from the Crystallography Open Database"}, "values": {"electron_mass_mₑ": 0.62, "electron_masses_by_direction_mₑ": {"along a": 0.53, "along b": 0.67, "along c": 0.67}, "electron_density_of_states_mass_mₑ": 0.6, "effective_density_of_conduction_states_at_300_K_per_cm3": 1.2e+19, "conduction_bottom_at": "Γ", "distance_to_the_next_conduction_band_eV": 0.29, "hole_mass_mₑ": 6.5, "hole_masses_by_direction_mₑ": {"along c": 3.4, "along b": 8.7, "along a": 20}, "hole_density_of_states_mass_mₑ": 6.2, "effective_density_of_valence_states_at_300_K_per_cm3": 3.9e+20, "valence_top_at": "Γ", "distance_to_the_next_valence_band_eV": 0.0}, "ground_state": {"method": "r²SCAN", "program": "dft", "energy_above_hull_meV_per_atom": 0, "magnetic_order": "none"}, "notes_on_the_results": {"notes": ["A check of the slopes at some points suggests that the interpolation makes the holes about 8% too heavy."]}, "run_times": {"this_property": ["r²SCAN single point with band energies, 6 runs (72 atoms, 12 k-points): from 38 s (bands at 16 k-points) to 4.2 min (bands at 320 k-points) on 16 vCPUs (AMD EPYC), summing to 15 min.", "BoltzTraP2, band interpolation and Boltzmann transport (72 atoms, 16 bands, 268 irreducible k-points): 8 s on 4 vCPUs (AMD EPYC).", "Together these used 4.1 vCPU-hours."]}}